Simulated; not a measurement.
{"formula": "Mg5Rh6Si", "space_group": "Cmmm", "property": "relaxed structure and formation energy", "method": {"name": "r²SCAN", "program": "dft", "known_error": "On alloys and other crystals with few anions or none in our tests, it missed measured formation enthalpies by 0.05 eV per atom and volumes by 1.5% on average. Its competing phases and elements may have used any of our builds. Put on one zero, their energies agreed within 0.13 meV per atom in nine of ten, but about one magnetic run in fifty ended in another state."}, "notes": ["A learned potential took the relaxation's first steps, and DFT finished it. No distortion of lower symmetry was looked for, except any that an order of spins or orbitals brings, so the crystal may be unstable against one.", "The hull is built from a list of measured and predicted phases of these elements, in the same method. Most of those were relaxed by a learned potential and then loosely by DFT, which in a few left the potential's cell as it was.", "In our tests the cohesive energies of 22 transition metals missed by 0.4 eV per atom on average, and a compound carries its elements' errors in proportion.", "The states at the Fermi level are averaged over about 0.1 eV.", "A label such as Mg1 counts that element's sites, in the structure's order.", "The formation energy is relative to hcp Mg, fcc Rh and diamond Si.", "Our list of phases has no other structure of this formula, so none was compared."], "values": {"formation_energy_eV_per_atom": -0.632, "energy_above_hull_meV_per_atom": 0, "cohesive_energy_eV_per_atom": 4.45, "band_gap_eV": 0.0, "states_at_fermi_level_per_eV_per_atom": 0.35, "unenhanced_sommerfeld_coefficient_mJ_per_K2_per_mol_of_atoms": 0.82, "density_g_per_cm3": 7.47, "volume_Å3_per_atom": 14.21, "magnetic_order": "none", "dimensions_of_bonding": 3, "is_polar": false, "nearest_neighbours_Å": {"Rh–Si": 2.51, "Mg–Rh": 2.59}, "neighbours": {"Mg1": "8 Rh (4 at 2.59 and 4 at 2.71 Å), 4 Mg at 3.06 Å and 2 Si at 3.06 Å", "Mg2": "8 Rh (4 at 2.68, 2 at 2.72 and 2 at 2.76 Å) and 6 Mg (2 at 3.03 and 4 at 3.06 Å)", "Mg3": "8 Rh (4 at 2.62, 2 at 2.63 and 2 at 2.65 Å) and 4 Mg (2 at 2.96 and 2 at 3.06 Å)", "Rh1": "2 Si at 2.58 Å, 6 Mg (2 at 2.63, 2 at 2.71 and 2 at 2.72 Å) and 5 Rh (1 at 2.83 and 4 at 2.97 Å)", "Rh2": "1 Si at 2.51 Å, 7 Mg at 2.59 to 2.76 Å and 3 Rh (1 at 2.94 and 2 at 2.97 Å)", "Si": "8 Rh (4 at 2.51 and 4 at 2.58 Å) [cube]"}, "lowest_mixture_of_other_formulas": [{"formula": "Mg3Rh4Si", "space_group": "R-3m", "share_of_atoms": 0.667, "formation_energy_eV_per_atom": -0.703, "structure_is_by_analogy": true}, {"formula": "MgRh", "space_group": "Pm-3m", "share_of_atoms": 0.333, "formation_energy_eV_per_atom": -0.467, "structure_is_from": "the Materials Project"}], "energy_above_that_mixture_meV_per_atom": -8}, "structure": {"cell": {"a": 4.318, "b": 12.912, "c": 6.119}, "sites": [["Mg", "2a", 0, 0, 0], ["Mg", "4i", 0, 0.3323, 0], ["Mg", "4j", 0, 0.3283, 0.5], ["Rh", "4l", 0, 0.5, 0.2685], ["Rh", "8n", 0, 0.1579, 0.2598], ["Si", "2d", 0, 0, 0.5]], "relaxed_in": "r²SCAN", "before_relaxation": {"source": "a calculated one from the Alexandria database", "space_group": "Cmmm", "cell": {"a": 4.351, "b": 13.019, "c": 6.194}, "sites": [["Mg", "2a", 0, 0, 0], ["Mg", "4i", 0, 0.3324, 0], ["Mg", "4j", 0, 0.328, 0.5], ["Rh", "4l", 0, 0.5, 0.2689], ["Rh", "8n", 0, 0.1576, 0.2594], ["Si", "2d", 0, 0, 0.5]]}}, "notes_on_the_results": {"notes": ["The relaxed crystal is itself among the listed phases, one from Alexandria.", "No lower state came from starting with parallel spins."]}, "run_times": {"relaxation_and_ground_state": ["The learned potential PET-MAD, first guess at the structure, which DFT may not use (12 atoms): 12 s on 4 vCPUs (Intel Xeon).", "r²SCAN single point, 5 runs (12 atoms): from 6 s (192 k-points, light settings) to 31 s (540 k-points) on 4 vCPUs, summing to 88 s.", "r²SCAN relaxation, 2 runs (12 atoms): 26 s (216 k-points, 7 steps) and 35 s (540 k-points, 4 steps) on 4 vCPUs (Intel Xeon 6975P-C).", "r²SCAN single point with band energies (12 atoms, 270 k-points, bands at 238 k-points): 29 s on 4 vCPUs (Intel Xeon Platinum 8488C).", "Together these used 13 vCPU-minutes."]}}